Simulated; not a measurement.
{"formula": "BaYPdTe3", "space_group": "Cmcm", "property": "band gap", "method": {"name": "HSE06, without phonons or spin–orbit coupling", "program": "dft", "known_error": "In our tests HSE06 closed several narrow gaps, of up to 0.3 eV, and an optical one of 0.75 eV. A zero can also be false where the real crystal has a lower symmetry."}, "notes": ["The calculation keeps the crystal's symmetry, so it could miss a gap that needs orbitals or charges to order, or atoms to pair."], "values": {"band_gap_eV": 0.0, "band_gap_with_spin_orbit_eV": null}, "structure": {"cell": {"a": 4.357, "b": 15.013, "c": 11.252}, "sites": [["Ba", "4c", 0, 0.2472, 0.25], ["Y", "4a", 0, 0, 0], ["Pd", "4c", 0, 0.5292, 0.25], ["Te", "4c", 0, 0.9261, 0.25], ["Te", "8f", 0, 0.3603, 0.5561]], "relaxed_in": "r²SCAN+rVV10", "starting_structure": "a calculated one from the Alexandria database"}, "ground_state": {"method": "r²SCAN+rVV10", "program": "dft", "energy_above_hull_meV_per_atom": 57, "band_gap_eV": 0.0, "band_gap_with_spin_orbit_eV": 0.0, "magnetic_order": "none"}, "notes_on_the_results": {"notes": ["HSE06 with spin–orbit coupling wasn't run, since so plain a metal would have no gap with it either."]}, "run_times": {"this_property": ["HSE06 single point with band energies (12 atoms, 48 k-points, bands at 7 k-points): 33 s on 16 vCPUs (AMD EPYC).", "HSE06 single point (12 atoms, 48 k-points): 57 s on 16 vCPUs (Intel Xeon).", "Together these used 24 vCPU-minutes."]}}